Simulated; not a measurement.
{"formula": "Na3NpSn2Te6", "space_group": "C2/m", "property": "magnetic ground state among collinear orders", "method": {"name": "r²SCAN+rVV10", "program": "dft", "known_error": "On compounds of Ce, Yb and the actinides in our tests, it told rightly whether a magnet has a net moment or is an antiferromagnet in 29 of 41, and gave moments to 30 of 43 that have no magnetic order."}, "notes": ["The moments are spins alone, and a site's is that within a sphere whose radius is about 0.4 of its atom's shortest bond.", "A label such as Te1 counts that element's sites, in the structure's order.", "The values with spin–orbit coupling rest on a further run, with no atom moved and the spins started along c. All the others leave it out. A small change in an actinide's spin doesn't show that the coupling matters little.", "A partly filled 5f shell has several states in r²SCAN, and a calculation can end in one that is up to 0.1 eV per atom above the lowest, with another gap and another ranking of the magnetic orders. In our tests, r²SCAN's volumes for metals with moments on uranium, plutonium or americium ran from 6% too small to 15% too large.", "The moments on neptunium are the spins alone, without the orbital moment, which opposes the spin and is usually as large or larger. The real moments on neptunium, and their order, may be quite different, and in many such metals they vanish.", "DFT can miss strong correlation in the 5f bands of neptunium, so the real states at the Fermi level may be quite different.", "r²SCAN+rVV10 can give a metal moments that are too large, or that the real one lacks, and can choose the wrong order."], "caution": "Some of these results are doubtful; see the notes after them.", "structure": {"cell": {"a": 7.723, "b": 13.339, "c": 7.767, "beta": 109.27}, "sites": [["Na", "2a", 0, 0, 0], ["Na", "4g", 0, 0.3281, 0], ["Np", "2d", 0, 0.5, 0.5], ["Sn", "4h", 0, 0.1654, 0.5], ["Te", "4i", 0.2521, 0, 0.7357], ["Te", "8j", 0.2411, 0.3363, 0.734]], "relaxed_in": "r²SCAN+rVV10", "starting_structure": "a calculated one from the Alexandria database"}, "values": {"magnetic_order": "antiferromagnetic", "kind_of_order_is_decided_in_this_method": true, "net_moment_μB_per_formula_unit": 0.0, "site_moments_μB": {"Np": [3.32, -3.32], "Te1": [0.06, -0.06], "Te2": [0.06, -0.06]}, "with_spin_orbit": {"sizes_of_spin_moments_μB": {"Np": 3.13}}, "without_it_on_the_same_k_points": {"sizes_of_spin_moments_μB": {"Np": 3.32}}, "list_of_orders": [{"order": "the ground state's order (spins opposed in all of the Np–Np pairs at 7.71 Å and all at 7.77 Å)", "energy_meV_per_magnetic_atom": -11.5}, {"order": "spins opposed in all of the Np–Np pairs at 7.71 Å and none at 7.77 Å", "energy_meV_per_magnetic_atom": -6.4}, {"order": "spins opposed in half of the Np–Np pairs at 7.71 Å and none at 7.77 Å", "energy_meV_per_magnetic_atom": -5.5}, {"order": "spins opposed in half of the Np–Np pairs at 7.71 Å and all at 7.77 Å", "energy_meV_per_magnetic_atom": -4.1}, {"order": "parallel spins", "energy_meV_per_magnetic_atom": 0}]}, "ground_state": {"method": "r²SCAN+rVV10", "program": "dft", "energy_above_hull_meV_per_atom": 22}, "notes_on_the_results": {"notes": ["By their coarse meshes of k-points, the list's energies can be several meV off.", "Spins are opposed in all of the Np–Np pairs at 7.71 Å and in none at 7.72 Å. With its spins parallel, the net moment is 3.00 μB per formula unit, which counts the spin outside the spheres too.", "This is the lowest state found from six collinear starts. The list's distances and energies, per Np, are from rougher runs with fewer k-points, on the structure relaxed from parallel spins. With the full k-points, and relaxed only where that promised a gain, this state lies 8.0 meV per Np below parallel spins. Relaxing this order promised next to no gain, so its structure is the one to which the parallel start relaxed. The list leaves out further states, from −1.3 up."]}}